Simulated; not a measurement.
{"formula": "GdCr4Al8", "space_group": "I4/mmm", "property": "electric field gradients and quadrupole couplings", "method": {"name": "r²SCAN", "program": "dft", "known_error": "In our tests on 74 crystals, none a known magnet or with a U, 83 quadrupole couplings lay typically 10% from the measured ones, but small ones can be far off, and in four salts with nearly degenerate d orbitals Fe's Mössbauer splittings were mostly 1.6 to 3 times too large."}, "notes": ["The gradients are for atoms at rest. Vzz is the tensor's principal value of largest size. A coupling is the size of eQVzz/h, for the isotope's tabulated quadrupole moment Q (Stone, IAEA, INDC(NDS)-0833, 2021). A site's number counts its element's sites in the structure's order.", "Spin–orbit coupling is left out, which can move the gradients at and beside Gd. In our tests it moved some heavy elements' by next to nothing, and Bi's in Bi₂Se₃ by over half.", "The gradient at Gd is less sure than the known error says: in our tests on three metals, Gd's was 0.4 to 1.6 times the measured one.", "The gradients are those of the magnetic state, whose order, uneven filling of the orbitals or slight distortion can give a site a gradient or an asymmetry that the structure's symmetry forbids. Where it makes a site's atoms differ, the largest is given. An NQR line leaves out the hyperfine field of that order, which would split it.", "The remaining notes are on the crystal's structure and ground state.", "r²SCAN puts the magnetic metals Cr, Fe and Co too low in energy beside many of their compounds, so one that has been made can seem unstable, most of all where that element is among its competing phases.", "r²SCAN can give a metal moments that are too large, or that the real one lacks, and can choose the wrong order."], "caution": "Some of these results are doubtful; see the notes after them.", "structure": {"cell": {"a": 9.035, "c": 5.194}, "sites": [["Gd", "2a", 0, 0, 0], ["Cr", "8f", 0.25, 0.25, 0.25], ["Al", "8i", 0.3491, 0, 0], ["Al", "8j", 0.2742, 0.5, 0]], "relaxed_in": "r²SCAN", "starting_structure": "a calculated one from the Materials Project"}, "values": {"sites": {"Gd": {"Vzz_1e21_V_per_m2": 9.75, "asymmetry": 0.0, "isotope": "155Gd", "quadrupole_coupling_size_MHz": 299, "highest_NQR_line_MHz": 150}, "Cr": {"Vzz_1e21_V_per_m2": -3.13, "asymmetry": 0.33, "isotope": "53Cr", "quadrupole_coupling_size_MHz": 11.4, "highest_NQR_line_MHz": 5.78}, "Al1": {"Vzz_1e21_V_per_m2": 1.9, "asymmetry": 0.52, "Vzz_axis": "along c", "isotope": "27Al", "quadrupole_coupling_size_MHz": 6.75, "highest_NQR_line_MHz": 1.93}, "Al2": {"Vzz_1e21_V_per_m2": 2.77, "asymmetry": 0.7, "Vzz_axis": "at right angles to c", "isotope": "27Al", "quadrupole_coupling_size_MHz": 9.83, "highest_NQR_line_MHz": 2.73}}}, "ground_state": {"method": "r²SCAN", "program": "dft", "energy_above_hull_meV_per_atom": 2, "magnetic_order": "antiferromagnetic"}, "notes_on_the_results": {"notes": ["By Löwdin's projections, Al1's p orbital along the axis of Vzz holds 0.66 electrons, and the two across it 0.80 each on average; Al2's p orbital along the axis of Vzz holds 0.67 electrons, and the two across it 0.83 each on average. These counts move charge from anions to cations, so they compare only between sites with like neighbours, and to about 0.03 electron. In our tests an imbalance of under 0.2 electron followed the gradient poorly.", "At Gd and Cr, a coarser mesh of k-points may change the gradient by up to a quarter, or by 0.04 × 10²¹ V/m² where it is small.", "The remaining notes are on the crystal's structure and ground state.", "In its magnetic order, a distortion shifts atoms by up to 0.03 Å, which is averaged out in the structure that is given."]}, "run_times": {"this_property": ["r²SCAN single point with electric field gradients, 2 runs (26 atoms, spin-polarised): 37 s (128 k-points) and 62 s (250 k-points) on 16 vCPUs (AMD EPYC).", "r²SCAN single point (26 atoms, 250 k-points, spin-polarised): 75 s on 16 vCPUs (AMD EPYC).", "Together these used 46 vCPU-minutes."]}}